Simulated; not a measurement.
{"formula": "Lu2W3O12", "space_group": "Pbcn", "property": "effective masses", "method": {"name": "r²SCAN without spin–orbit coupling or phonons, as the bare bands' conductivity masses, averaged over each edge's carriers at 300 K", "program": "The DFT code and BoltzTraP2 26.3.1", "known_error": "We have no test on bands as narrow as its holes', whose masses depend strongly on the functional, and whose real carriers often hop as small polarons, while in our tests the electrons' masses of 12 semiconductors were 8% off HSE06's."}, "notes": ["A carrier's mass is the harmonic mean over directions.", "The distance to the next band is the least at one k-point, among the states within 0.1 eV of the edge.", "A density-of-states mass gives the effective density of states at 300 K, and can lie under the conductivity mass where a band isn't parabolic.", "Spin–orbit coupling on its heavy atoms can change the masses markedly.", "r²SCAN puts lutetium's filled 4f level too high, so it may form the valence top here or mix into it, where a real crystal's doesn't.", "Values are capped at 50 mₑ. A heavier mass is only rough, and the interpolation's noise can make it far too light.", "Coordinates of k are in the reciprocal axes of the conventional cell.", "The remaining notes are on the crystal's structure and ground state.", "In a wide-gap oxide of Ti, V, Nb, Ta, Mo or W, the gap in r²SCAN is typically 0 to 15% below the measured edge of absorption, by our tests.", "With spin–orbit coupling a gap in r²SCAN is usually too narrow, so it needn't be nearer the real one than the gap without."], "caution": "Some of these results are doubtful; see the notes after them.", "values": {"electron_mass_mₑ": 1.8, "electron_masses_by_direction_mₑ": {"along b": 1.2, "along c": 1.2, "along a": 17}, "electron_density_of_states_mass_mₑ": 3.3, "effective_density_of_conduction_states_at_300_K_per_cm3": 1.5e+20, "conduction_bottom_at": "zone-boundary point k = (0, 0.5, 0)", "distance_to_the_next_conduction_band_eV": 0.0, "hole_mass_mₑ": "over 50", "hole_masses_by_direction_mₑ": {"along c": 29, "along b": "over 50", "along a": "over 50"}, "hole_density_of_states_mass_mₑ": 21, "effective_density_of_valence_states_at_300_K_per_cm3": 2.4e+21, "valence_top_at": "Γ", "distance_to_the_next_valence_band_eV": 0.0}, "structure": {"cell": {"a": 13.833, "b": 9.913, "c": 10.015}, "sites": [["Lu", "8d", 0.1181, 0.2493, 0.0328], ["W", "4c", 0, 0.9743, 0.25], ["W", "8d", 0.1435, 0.3927, 0.3839], ["O", "8d", 0.0312, 0.3206, 0.4302], ["O", "8d", 0.0616, 0.1285, 0.8672], ["O", "8d", 0.0851, 0.0783, 0.1664], ["O", "8d", 0.1396, 0.4305, 0.9112], ["O", "8d", 0.1645, 0.3607, 0.212], ["O", "8d", 0.237, 0.3201, 0.4818]], "relaxed_in": "r²SCAN", "starting_structure": "a calculated one from the Materials Project"}, "ground_state": {"method": "r²SCAN", "program": "dft", "energy_above_hull_meV_per_atom": 0, "magnetic_order": "none"}, "notes_on_the_results": {"notes": ["Two bands meet at the conduction bottom, to within 5 meV.", "Holes, whose edge lies at Γ: 29.4 mₑ along c, 76 along b and 89 along a, with a harmonic mean of 51. Their density-of-states mass, with all bands and valleys, is 21.1 mₑ. At the edge's own wavevector, the next band lies 0.01 eV lower. Among the states within 0.1 eV of the edge, that vertical distance falls to zero.", "With spin–orbit coupling the valence top is at a point near k = (0, 0, 0.33), so the holes' masses may differ from these.", "The remaining notes are on the crystal's structure and ground state.", "The ground state's band edges weren't searched for again with spin–orbit coupling, so its gap with that may be too wide."]}, "run_times": {"this_property": ["r²SCAN single point with band energies, 9 runs (68 atoms, 8 k-points): from 17 s (bands at 1 k-point) to 4.3 min (bands at 160 k-points) on 16 vCPUs (AMD EPYC), summing to 23 min.", "BoltzTraP2, band interpolation and Boltzmann transport (68 atoms, 46 bands, 280 irreducible k-points): 4 s on 4 vCPUs (AMD EPYC).", "Together these used 6.1 vCPU-hours."]}}